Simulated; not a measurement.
{"formula": "Cs3Ca2PuCl9", "space_group": "P-3m1", "property": "effective masses", "method": {"name": "r²SCAN+rVV10 without spin–orbit coupling or phonons, as the bare bands' conductivity masses, averaged over each edge's carriers at 300 K", "program": "The DFT code and BoltzTraP2 26.3.1"}, "notes": ["A carrier's mass is the harmonic mean over directions.", "The distance to the next band is the least at one k-point, among the states within 0.1 eV of the edge.", "The masses are averaged over magnetic domains.", "The moments are held in their order, which a real crystal may have lost at 300 K. Another order, even of nearly the same energy, can halve or double a heavy mass.", "Values are capped at 50 mₑ. A heavier mass is only rough, and the interpolation's noise can make it far too light.", "In reality an actinide's 5f bands are much changed by spin–orbit coupling and by correlation, which are left out, so the figures for any edge that is made of them are only a rough guide.", "The remaining notes are on the crystal's structure and ground state.", "A partly filled 5f shell has several states in r²SCAN, and a calculation can end in one that is up to 0.1 eV per atom above the lowest, with another gap and another ranking of the magnetic orders. In our tests, r²SCAN put plutonium's dihalides, Pu₂Cl₅ and Pu₂Br₅ 50 to 150 meV per atom below mixtures of the metal and the trihalide. That is doubtful, since a study of the phase diagram of Pu and PuCl₃ found no lower chloride (Los Alamos report LADC-5728).", "r²SCAN puts the filled 5f levels of plutonium too high and the empty ones too low, so the real gap may be much wider than r²SCAN's, as it was by 1.5 to 2 eV in our tests of three dioxides.", "The ground state's two gaps alone don't show whether spin–orbit coupling has inverted the bands.", "With spin–orbit coupling a gap in r²SCAN+rVV10 is usually too narrow, unless the bands are inverted, so it needn't be nearer the real one than the gap without.", "r²SCAN+rVV10 can choose the wrong magnetic order, or give one to a crystal that really has none."], "caution": "Some of these results are doubtful; see the notes after them.", "structure": {"cell": {"a": 7.688, "c": 9.434}, "sites": [["Cs", "1a", 0, 0, 0], ["Cs", "2d", "1/3", "2/3", 0.3327], ["Ca", "2d", "1/3", "2/3", 0.8399], ["Pu", "1b", 0, 0, 0.5], ["Cl", "3e", 0.5, 0, 0], ["Cl", "6i", 0.1706, 0.8294, 0.6729]], "relaxed_in": "r²SCAN+rVV10", "starting_structure": "a calculated one from the Alexandria database"}, "values": {"electron_mass_mₑ": 2.6, "electron_masses_by_direction_mₑ": {"in the ab plane": 2.6, "along c": 2.6}, "electron_density_of_states_mass_mₑ": 1.6, "effective_density_of_conduction_states_at_300_K_per_cm3": 5e+19, "distance_to_the_next_conduction_band_of_its_spin_eV": 0.0, "hole_mass_mₑ": "over 50", "hole_masses_by_direction_mₑ": {"in the ab plane": "over 50", "along c": "over 50"}, "hole_density_of_states_mass_mₑ": 18, "effective_density_of_valence_states_at_300_K_per_cm3": 1.9e+21, "distance_to_the_next_valence_band_of_its_spin_eV": 0.0}, "ground_state": {"method": "r²SCAN+rVV10", "program": "dft", "energy_above_hull_meV_per_atom": 20, "magnetic_order": "antiferromagnetic", "kind_of_order_is_decided_in_this_method": false}, "notes_on_the_results": {"notes": ["Spin–orbit coupling, which is left out, takes much of r²SCAN+rVV10's gap, so the real masses may be far from these, and even several times lighter.", "Holes: 120 mₑ in the ab plane and 480 along c, with a harmonic mean of 160. Their density-of-states mass, with all bands and valleys, is 17.7 mₑ. At the edge's own wavevector, the next band of its spin lies 0.02 eV lower. Among the states within 0.1 eV of the edge, that vertical distance falls to zero.", "The gap of these bands, 0.60 eV, is well under HSE06's, 1.70, so their edges may be other states than the real ones, or have other shapes.", "The magnetic cell is twice as large as the crystal's primitive cell. That folds the bands, so the next band can be the same one, brought from another wavevector.", "The remaining notes are on the crystal's structure and ground state.", "The ground state's moments on plutonium are the spins alone, without the orbital moments that spin–orbit coupling brings. The real moments on plutonium, and their order, may be quite different, or they may vanish.", "The magnetic order is undecided, since the lowest states are too close to rank with confidence.", "A distortion to a lower symmetry shifts atoms by up to 0.01 Å, which is averaged out in the structure that is given."], "on_the_method": {"known_error": "We have no test on magnets or on bands as narrow as its holes', whose masses depend strongly on the functional, and whose real carriers often hop as small polarons."}}, "run_times": {"this_property": ["r²SCAN+rVV10 single point with band energies, 6 runs (30 atoms, 40 k-points, spin-polarised): from 11 min (bands at 320 k-points) to 22 min (bands at 264 k-points) on 16 vCPUs, summing to 95 min.", "BoltzTraP2, band interpolation and Boltzmann transport (30 atoms, 18 bands, 637 irreducible k-points): 20 s on 4 vCPUs (AMD EPYC).", "Together these used 25 vCPU-hours."]}}